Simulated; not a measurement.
{"formula": "Ba(OH)2·H2O", "space_group": "Pmc2_1", "property": "Seebeck coefficient against doping and temperature", "of": {"carriers": "holes"}, "method": {"name": "Boltzmann equation at a constant relaxation time, on HSE06's bands with spin–orbit coupling, as our own script fitted them to its levels and r²SCAN's", "program": "The DFT code and BoltzTraP2 26.3.1", "known_error": "In our only tests with gaps over 1 eV in r²SCAN, on three oxides and TiCoSb, whose gaps reach 2.2 eV, it fell short of all 14 measured coefficients, typically by a third."}, "notes": ["BoltzTraP2 interpolated the bands from 280 k-points that symmetry leaves distinct, and misses further points near the edges by about 1 meV.", "Each mass is that of one parabolic band with as many holes and the same conductivity or Seebeck coefficient.", "The values without an axis are for grains of all orientations side by side.", "While one sign of carrier conducts, the coefficient depends on how the relaxation time changes with energy, and not on its length. The second set of values has scattering in proportion to the density of states, which in doped crystals missed measurements by more, nearly always falling short, and sometimes had the wrong sign.", "Doping only moves the Fermi level in the static crystal's bands, which is crude at 10²¹ per cm³. Phonon drag and polarons are left out, and whether the crystal can be so doped or so heated isn't calculated.", "The remaining notes are on the crystal's structure and ground state.", "The gap in r²SCAN+rVV10 is typically 20 to 30% too narrow, by our tests."], "caution": "Some of these results are doubtful; see the notes after them.", "structure": {"cell": {"a": 3.914, "b": 6.259, "c": 6.77}, "sites": [["Ba", "2a", 0, 0.1503, 0], ["O", "2a", 0, 0.2925, 0.3934], ["O", "2b", 0.5, 0.0613, 0.7176], ["O", "2b", 0.5, 0.4717, 0.0336], ["H", "2b", 0.5, 0.1916, 0.6407], ["H", "2b", 0.5, 0.4843, 0.1759], ["H", "4c", 0.2004, 0.3732, 0.448]], "relaxed_in": "r²SCAN+rVV10", "starting_structure": "a calculated one from the Materials Project"}, "values": {"net_doping_per_cm3": [1e+18, 1e+19, 1e+20, 1e+21], "seebeck_coefficient_microvolt_per_K": {"300 K": [724, 526, 332, 168], "600 K": [832, 634, 436, 244], "900 K": [867, 668, 470, 272]}, "seebeck_coefficient_with_scattering_by_density_of_states_microvolt_per_K": {"300 K": [610, 413, 224, 76], "600 K": [752, 554, 358, 180], "900 K": [820, 622, 424, 234]}, "seebeck_coefficient_by_axis_microvolt_per_K": {"a": {"300 K": [723, 525, 332, 168], "600 K": [832, 633, 436, 244], "900 K": [866, 668, 469, 272]}, "b": {"300 K": [672, 474, 281, 116], "600 K": [778, 580, 383, 194], "900 K": [837, 639, 441, 247]}, "c": {"300 K": [733, 535, 341, 175], "600 K": [838, 640, 442, 250], "900 K": [870, 672, 473, 275]}}, "conductivity_over_relaxation_time_1e18_per_ohm_m_s": {"300 K": [0.0099, 0.098, 0.96, 8.4], "600 K": [0.0071, 0.071, 0.71, 6.7], "900 K": [0.0058, 0.058, 0.57, 5.6]}, "conductivity_over_relaxation_time_by_axis_1e18_per_ohm_m_s": {"a": {"300 K": [0.016, 0.16, 1.6, 14], "600 K": [0.012, 0.12, 1.2, 11], "900 K": [0.0095, 0.094, 0.94, 9.1]}, "b": {"300 K": [0.0019, 0.019, 0.18, 1.2], "600 K": [0.00089, 0.0089, 0.087, 0.74], "900 K": [0.00059, 0.0059, 0.058, 0.53]}, "c": {"300 K": [0.011, 0.11, 1.1, 10], "600 K": [0.0087, 0.087, 0.87, 8.3], "900 K": [0.0073, 0.073, 0.72, 7.0]}}, "fermi_level_below_the_valence_band_top_eV": {"300 K": [-0.14, -0.08, -0.02, 0.05], "600 K": [-0.37, -0.25, -0.13, 0.0], "900 K": [-0.61, -0.43, -0.25, -0.07]}, "conductivity_mass_in_electron_masses": {"300 K": [2.9, 2.9, 2.9, 3.4], "600 K": [4.0, 4.0, 4.0, 4.2], "900 K": [4.9, 4.9, 4.9, 5.1]}, "seebeck_mass_in_electron_masses": {"300 K": [5.9, 6.0, 6.1, 7.3], "600 K": [6.9, 6.9, 6.9, 7.0], "900 K": [6.0, 6.0, 6.0, 5.9]}, "highest_power_factor_over_relaxation_time_1e10_W_per_m_K2_s": {"300 K": 24, "600 K": 40, "900 K": 41}, "doping_at_that_power_factor_per_cm3": {"300 K": 1e+21, "600 K": 1e+21, "900 K": 1e+21}, "seebeck_coefficient_at_that_power_factor_microvolt_per_K": {"300 K": 168, "600 K": 244, "900 K": 272}, "gap_of_these_bands_eV": 6.13}, "ground_state": {"method": "r²SCAN+rVV10", "program": "dft", "energy_above_hull_meV_per_atom": 0, "magnetic_order": "none"}, "notes_on_the_results": {"notes": ["The bands are r²SCAN's, corrected by a fit to HSE06's own levels at 50 k-points. Near the edges the fit misses a point that is left out of it by about 2 meV, on average.", "The bands have a gap of 6.13 eV, against a gap of 4.98 eV in r²SCAN with spin–orbit coupling.", "Within 0.3 eV of their top, the valence bands have maxima at the zone-boundary point k = (0.5, 0.5, 0) (one valley), at the zone-boundary point k = (0, 0.5, 0) (one valley, 0.02 eV lower), at a point near k = (0.29, 0.45, 0.5) (2 valleys, 0.14 eV lower), at Γ (one valley, 0.14 eV lower) and further off at other points. Here k is in the reciprocal axes of the conventional cell. Valleys with a barrier of under 15 meV between them count as one.", "The highest power factor is sought among the dopings of 10¹⁷ to 10²¹ per cm³ that give the coefficient the carriers' own sign, and leave the Fermi level within 0.5 eV of the gap. At 300, 600 and 900 K it is still rising at one of those limits."]}, "run_times": {"this_property": ["r²SCAN single point, 2 runs (16 atoms): 8 s (54 k-points) and 21 s (224 k-points) on 4 vCPUs (AMD EPYC).", "r²SCAN single point with band energies (16 atoms, 54 k-points, bands at 87 k-points): 9 s on 16 vCPUs (AMD EPYC).", "r²SCAN single point with band energies, 2 runs (16 atoms, 54 k-points): 9 s (bands at 7 k-points) and 13 s (bands at 26 k-points) on 4 vCPUs (AMD EPYC).", "r²SCAN+SOC single point with band energies, 6 runs (16 atoms, 54 k-points): from 12 s (bands at 12 k-points) to 28 s (bands at 105 k-points) on 16 vCPUs (Intel Xeon), summing to 1.8 min.", "Gaussian-process model of a hybrid's correction to the bands, 3 runs: 2 s each on 4 vCPUs (AMD EPYC), summing to 6 s.", "HSE06+SOC single point with band energies, 2 runs (16 atoms, 45 k-points, light settings): 1.8 min (bands at 17 k-points) and 3.1 min (bands at 21 k-points) on 16 vCPUs (Intel Xeon).", "BoltzTraP2, band interpolation and Boltzmann transport (16 atoms, 20 bands, 280 irreducible k-points): 6 s on 4 vCPUs (AMD EPYC).", "BoltzTraP2, band interpolation and search for valleys (16 atoms, 20 bands, 280 irreducible k-points): 3 s on 4 vCPUs (AMD EPYC).", "Together these used 1.9 vCPU-hours."]}}